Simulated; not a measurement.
{"formula": "Pu3Au4Zn2", "space_group": "C2/m", "property": "plasma frequency and Fermi velocity", "method": {"name": "r²SCAN", "program": "The DFT code and BoltzTraP2 26.3.1", "known_error": "In our tests on 28 metals, its plasma frequencies missed the measured ones by 13% in the median and were mostly too high, most of all in the magnets Fe and FeSn, at 1.7 and 2.6 times the measured."}, "notes": ["BoltzTraP2 interpolated the bands from 13526 irreducible k-points. The sums over the Fermi surface are at 300 K, without spin–orbit coupling, averaged over magnetic domains. The plasma frequency is Drude's, unscreened. All electrons are taken to have one mean free path λ, which isn't calculated. Correlations that make electrons heavier are left out.", "In reality an actinide's 5f bands are much changed by spin–orbit coupling and by correlation, which are left out, so these figures are only a rough guide wherever those bands reach the Fermi level.", "These are the figures of the magnetic order that is given, and can change much with that order.", "The remaining notes are on the crystal's structure and ground state.", "A partly filled 5f shell has several states in r²SCAN, and a calculation can end in one that is up to 0.1 eV per atom above the lowest, with another gap and another ranking of the magnetic orders. In our tests, r²SCAN's volumes for metals with moments on plutonium ran from 6% too small to 10% too large.", "The ground state's moments on plutonium are the spins alone, without the orbital moments that spin–orbit coupling brings. The real moments on plutonium, and their order, may be quite different, and in many such metals they vanish.", "DFT can miss strong correlation in the 5f bands of plutonium, so the real states at the Fermi level may be quite different.", "r²SCAN can give a metal moments that are too large, or that the real one lacks, and can choose the wrong order."], "caution": "The crystal's structure or ground state is in some doubt; see the notes after the results.", "structure": {"cell": {"a": 10.703, "b": 4.614, "c": 8.792, "beta": 117}, "sites": [["Pu", "2a", 0, 0, 0], ["Pu", "4i", 0.3485, 0, 0.322], ["Au", "4i", 0.0767, 0, 0.3994], ["Au", "4i", 0.2849, 0, 0.933], ["Zn", "4i", 0.3572, 0, 0.6872]], "relaxed_in": "r²SCAN", "starting_structure": "a calculated one from the Open Quantum Materials Database"}, "values": {"plasma_frequency_eV": 1.96, "rms_fermi_velocity_1e5_m_per_s": 2.25, "resistivity_times_mean_free_path_1e-16_ohm_m2": 32.6, "lowest_plasma_frequency_eV": 1.7, "highest_plasma_frequency_eV": 2.15, "resistivity_times_mean_free_path_along_best_axis_1e-16_ohm_m2": 29.5, "resistivity_times_mean_free_path_along_worst_axis_1e-16_ohm_m2": 38.7}, "ground_state": {"method": "r²SCAN", "program": "dft", "energy_above_hull_meV_per_atom": 0, "magnetic_order": "antiferromagnetic"}, "notes_on_the_results": {"notes": ["The plasma frequency is 2.15 eV at 16° from the normal to the bc plane, 2.01 along b and 1.70 at 16° from c, with a root mean square of 1.96. On their own k-mesh, these sums have 0.62 states per eV and atom at the Fermi level.", "The resistivity times λ is 29.5 × 10⁻¹⁶ Ω m² along b, 31.0 at 5° from the normal to the bc plane and 38.7 at 5° from c, with a harmonic mean of 32.6.", "The remaining notes are on the crystal's structure and ground state.", "In its magnetic order, a distortion strains the crystal by up to 0.3% and shifts atoms by up to 0.02 Å, which is averaged out in the structure that is given."]}, "run_times": {"this_property": ["r²SCAN single point with band energies, 63 runs (18 atoms, 288 k-points, spin-polarised): from 9.9 min (bands at 410 k-points) to 70 min (bands at 320 k-points) on 16 vCPUs, summing to 24 h.", "BoltzTraP2, band interpolation and Boltzmann transport, 4 runs (18 atoms, 28 bands): from 4 s (109 irreducible k-points) to 39 s (2,186 irreducible k-points) on 4 vCPUs, summing to 60 s.", "BoltzTraP2, band interpolation and Boltzmann transport, 2 runs (18 atoms, 28 bands): 2.1 min (6,338 irreducible k-points) and 9.7 min (13,526 irreducible k-points) on 32 vCPUs.", "Together these used 397 vCPU-hours."]}}